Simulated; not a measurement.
{"fragment": "CH3CH2CH2CH2", "formula": "C4H9", "face": "tetragonal WSi₂(112)", "about": "Part of a network of reactions for the thermal atomic layer deposition of WSi2 on itself. The slab was cut from the crystal at rev-vdW-DF2's lattice (a = 3.226, c = 7.858 Å), and is 8.4 Å thick, with its lowest 57% of atoms held and Si outermost. In rev-vdW-DF2 it had the lowest surface energy of 19 endings of 9 low-index faces that aren't polar, each in its smallest cell, at chemical potentials midway between those of the film's equilibria with its two neighbouring solids. In rev-vdW-DF2's tests of this slab with Cl, CO and an adatom, a finer k-mesh than the energies' moved an energy of adsorption by up to 0.005 eV (0.3%), a wider cell (where the site was the same) by 0.04 eV (2.4%), and more held layers by 0.09 eV (5.5%), where the percentages are of those energies' mean size. Its outer atoms shift off their symmetric places, in patterns that lie within 0.02 eV a cell of one another. The film is taken to be this form of the crystal, though it may grow in another, or be amorphous.", "method": "Plane-wave PAW DFT. rev-vdW-DF2 made the structures and vibrations, from starts that learned potentials proposed, and r²SCAN+rVV10, optB88-vdW and RPBE are single points on those structures. optB88-vdW is close kin to rev-vdW-DF2, so their agreement shows little, and RPBE has no dispersion, so it binds large fragments too weakly. A star marks what is adsorbed. Each fragment is alone in its cell on a clean face, where a film that grows is crowded and rough. Energies are electronic, with no zero-point energy unless they say so. The slab is W24Si60, with its lowest 48 atoms held, in a cell of 1.24 nm² by 25 Å, with a dipole correction. Its k-mesh is 2×2 shifted for structures and 3×3 for energies, which are extrapolated from a Gaussian smearing of 0.2 eV. Each energy had a search for lower electronic states. rev-vdW-DF2's also tested for a magnet, and the other methods have spin only where it found one. Free molecules and solids were relaxed in rev-vdW-DF2 too, in cells and meshes of their own, and each method has one cutoff for them and the slab. Atoms count as bonded within 1.22 times the sum of their covalent radii plus 0.1 Å, and hollows of different stacking aren't told apart. Wavenumbers are with the slab held still, so by the reduced mass the stretch of a bond to one of its atoms is too low, by up to about half where that atom is much the lighter.", "search": "The learned potential PET-MAD relaxed 112 starts, which were made by docking it at random sites. It then tried 64 changes to the lowest. Another learned potential relaxed 144 more starts. DFT relaxed 4 of the proposed structures.", "known_errors": ["Against 9 binding energies of H, O and small molecules on Ru, Rh and Ir, derived from measurements, the mean absolute error was 0.33 eV (29% of the mean size) in rev-vdW-DF2, 0.49 (43%) in r²SCAN+rVV10, 0.33 (29%) in optB88-vdW and 0.29 (25%) in RPBE. In rev-vdW-DF2, all of them were too strong. RPBE's error is mostly that of NH₃ and two alkanes, which it binds too weakly or not at all. In rev-vdW-DF2, 7 differences between them of over 0.2 eV (0.61 on average) were 25% off, and 100% had the right sign. So rev-vdW-DF2 missed our pass mark (0.2 eV and 25%, with differences under 50% off and 85% right in sign). Trends between faces are barely tested. No measured case had a halogen, a precursor or a large ligand, or was on Mo or a compound.", "A random 75 early fragments were searched again, about three times as hard and from another seed. In rev-vdW-DF2 that found a state over 0.1 eV lower (3% of a mean formation energy) in 6 of them, by at most 0.8 eV. The larger ones among them had had about 50 to 65 starts on PET-MAD, where later ones have 112."], "formation_energy_eV": {"reaction": "4 CH4(g) → CH3CH2CH2CH2* + 3.5 H2(g)", "rev-vdW-DF2": 1.26, "r²SCAN+rVV10": 1.44, "optB88-vdW": 1.19, "RPBE": 2.43, "range": "1.24 eV, 78% of their mean size (0.25 eV without RPBE)", "signs": "agree"}, "in_rev-vdW-DF2": {"bonded": "C to 1 Si", "bonds_to_the_slab_Å": {"C1–Si(s)": [1.92]}, "own_bonds_Å": {"C1–C4": 1.53, "C4–C7": 1.53, "C7–C10": 1.53}, "bader_charge_e": -0.63, "bader_charges_e": {"C1": -0.65, "C4": 0.05, "C7": 0.05, "C10": 0.03}, "work_function_eV": {"clean": 4.63, "with_it": 4.39}, "largest_move_of_a_slab_atom_Å": 0.14, "poses_and_their_eV_above_it_on_the_structures_mesh": [["C to 1 Si", 0.0], ["C to 1 Si", 0.03], ["C to 1 Si", 0.05]], "structure_Å": "C1 0.00 0.00 2.05; H2 -0.83 0.70 2.23; H3 -0.32 -0.99 2.42; C4 1.27 0.48 2.75; H5 1.59 1.45 2.32; H6 1.04 0.68 3.82; C7 2.43 -0.51 2.66; H8 2.62 -0.74 1.59; H9 2.13 -1.47 3.12; C10 3.71 0.00 3.30; H11 4.53 -0.73 3.21; H12 3.57 0.21 4.38; H13 4.05 0.94 2.83; Si(s) 0.13 -0.11 0.14"}, "run_times": ["a search for a fragment's poses with the learned potential PET-MAD (97 atoms): 485 s on 16 vCPUs (AMD EPYC).", "relaxations with a learned potential, and not DFT (97 atoms): 32 s on one shared H100.", "rev-vdW-DF2 relaxation of a slab, 5 runs (84 to 97 atoms): 26 to 222 s each on 16 vCPUs (AMD EPYC, Intel Xeon).", "rev-vdW-DF2 single point on a slab, with a search for lower electronic states, 3 runs (84 to 97 atoms): 16 to 427 s each on 16 vCPUs (AMD EPYC).", "r²SCAN+rVV10 single point on a slab, with a search for lower electronic states, 2 runs (84 to 97 atoms): 82 to 130 s each on 16 vCPUs (AMD EPYC).", "optB88-vdW single point on a slab, with a search for lower electronic states, 2 runs (84 to 97 atoms): 29 to 146 s each on 16 vCPUs (AMD EPYC, Intel Xeon).", "RPBE single point on a slab, with a search for lower electronic states, 2 runs (84 to 97 atoms): 19 to 86 s each on 16 vCPUs (AMD EPYC, Intel Xeon).", "rev-vdW-DF2 force constants of an adsorbate by finite differences in the DFT code, 3 runs (97 atoms): 349 to 479 s each on 16 vCPUs (AMD EPYC, Intel Xeon)."]}